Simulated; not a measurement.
{"formula": "Hf3MnCo8", "space_group": "R3m", "property": "magnetic moments under pressure", "method": {"name": "r²SCAN, from cells of slightly less and more volume with the shape and atoms relaxed, at 0 K", "program": "dft", "known_error": "In our tests of r²SCAN on three strongly magnetic metals, the net moment's fall with pressure was within 12% of the measured one in two of them, but three times too small in YFe₂, and in 29 crystals whose d ln m/d ln V was 1 or more, another meta-GGA found no magnetic order in half, and typically differed by a factor of two in the rest."}, "notes": ["The values leave out spin–orbit coupling.", "The remaining notes are on the crystal's structure and ground state.", "r²SCAN puts the magnetic metals Cr, Fe and Co too low in energy beside many of their compounds, so one that has been made can seem unstable, most of all where that element is among its competing phases.", "r²SCAN can give a metal moments that are too large, or that the real one lacks, and can choose the wrong order."], "structure": {"cell": {"a": 4.821, "c": 23.677}, "sites": [["Hf", "3a", 0, 0, 0], ["Hf", "3a", 0, 0, 0.1276], ["Hf", "3a", 0, 0, 0.5095], ["Mn", "3a", 0, 0, 0.6308], ["Co", "3a", 0, 0, 0.3162], ["Co", "3a", 0, 0, 0.8162], ["Co", "9b", 0.1669, 0.8331, 0.3995], ["Co", "9b", 0.1667, 0.8333, 0.9001]], "relaxed_in": "r²SCAN", "starting_structure": "a calculated one from the Alexandria database"}, "values": {"log_moment_slope_with_log_volume": 1.09, "hydrostatic_bulk_modulus_GPa": 179}, "ground_state": {"method": "r²SCAN", "program": "dft", "energy_above_hull_meV_per_atom": 12, "magnetic_order": "ferromagnetic"}, "notes_on_the_results": {"notes": ["With 2% less and more volume (steps of 0.02 in ln V), and the shape and atoms relaxed, in the same magnetic order, the pressure changes by +3.73 and −3.42 GPa, which is a bulk modulus of 179 GPa. Each 1% of volume changes a by 0.33% and c by 0.35%.", "The integral of the spin density's size, which is 1.56 μB per atom, changes by −2.20% when squeezed and by +2.15% when stretched, so d ln m/d ln V is 1.09. The net moment changes by −0.206 and +0.193 μB per formula unit."]}, "run_times": {"this_property": ["r²SCAN relaxation in a fixed cell, 5 runs (12 atoms, 500 k-points, spin-polarised): from 29 s to 83 s (both of those: 2 steps) on 16 vCPUs, summing to 5.0 min."]}}